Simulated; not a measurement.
{"material": "amorphous SiO₂/largely crystalline HfO₂ with an oxide layer of 50% Gd and 50% Tm", "family": "dipole layers between amorphous silica and largely crystalline hafnia", "design": {"dopant": "Tm", "codopant": "Gd", "share": 50}, "added_cations_1e14_per_cm2": {"Gd": 3.63, "Tm": 3.63}, "method": "Learned potentials made this structure. NEP89 quenched the two films, and PET-MAD relaxed them, and then, with every mass set to 25 u, melted the middle of the stack at 5000 K, held it at 3200 K for 4.5 ps, cooled it to 1400 K in 9 ps and then to 100 K, and relaxed it. r²SCAN in VASP at 420 eV (PAW, Γ point, dipole correction) then relaxed it for up to 12 steps, towards 0.12 eV/Å. Atoms tagged 0 stayed where the potentials put them, and those tagged 2 moved as one body. A threshold shift is the vacuum step of a blank, which is the same stack with a layer of HfO₂, less this stack's. The learned potential is poor for open 4f shells, so it melted Y in place of Gd, and only the DFT relaxation tells the two apart. There Gd is trivalent, with its 4f electrons held in the core, so their levels are left out of the gap. The learned potential is poor for open 4f shells, so it melted Lu in place of Tm, and only the DFT relaxation tells the two apart. There Tm is trivalent, with its 4f electrons held in the core, so their levels are left out of the gap. Our DFT code has no PAW file of Eu, Gd or Yb with 4f in the core, so VASP calculated these cells. The undoped ones are our DFT code's.", "check_against_measurements": "This method missed its check: for six elements, differences between mean shifts were 0.32 V off, where 0.25 was allowed and predicting no change gives 0.44. That supports a large change's direction, and not its size. The other quantities are unchecked. Measured with Gd alone, in other stacks: about −0.35 V from a cap of unknown dose, though +0.11 V without the gate's silicon overlayer (Caraveo-Frescas et al., Applied Physics Letters, 2012). No measured shift was compared for Tm.", "limits": "There is no silicon channel, gate metal or fixed charge, and the layer was put at the interface by hand. The potentials have no explicit long-range electrostatics. PET-MAD's energies favour large dipoles more than r²SCAN's do, so it probably exaggerates differences between layers. The slab's free faces can set its gap. The melt's height is fixed by an assumed volume for each oxide, which the added thickness mostly repeats.", "note": "This is one small glass. Its step scatters from glass to glass by 0.6 to 1.2 V, depending on the layer, so only the mean of many is a prediction. A state's shares are of its weight inside VASP's PAW spheres, and another division would give other shares.", "caution": "Some of these results are doubtful; see the notes after them.", "zero_of_the_shifts": "The blank only adds HfO₂ to HfO₂, which should shift nothing, yet its vacuum step lies 0.26 ± 0.05 V from that of the stack with no layer, for an unknown cause. So the zero of these shifts is unsure by about that much, and those from the blank were mostly more negative than the measured ones.", "threshold_shift_of_all_cells_V": {"mean": -0.281, "standard_error": 0.082, "cells": 128, "mean_from_the_stack_with_no_layer": -0.016}, "r2SCAN": {"vacuum_step_hafnia_less_silica_eV": -1.74, "slab_gap_eV": 4.542, "highest_filled_state_shares": {"O": 0.94, "Si": 0.0, "Hf": 0.05, "Gd": 0.0, "Tm": 0.01}, "lowest_empty_state_shares": {"O": 0.16, "Si": 0.0, "Hf": 0.76, "Gd": 0.04, "Tm": 0.03}, "threshold_shift_V": 0.724, "largest_force_left_eV_per_angstrom": 0.101, "dopants": {"Gd": {"effective_coordination_number": 5.55, "oxygen_bond_angstrom": 2.3, "share_of_its_oxygens_on_Si": 0.35, "share_of_its_oxygens_on_Hf": 0.65}, "Tm": {"effective_coordination_number": 5.21, "oxygen_bond_angstrom": 2.187, "share_of_its_oxygens_on_Si": 0.42, "share_of_its_oxygens_on_Hf": 0.53}}, "Si_O_Si_bridges": 41, "oxygens_on_one_Si": 14, "O_O_bonds": 0}, "structure_from_the_learned_potentials": {"cell_angstrom": [10.5, 10.5, 29.0], "elements": "O Si O O O Si Si Si Si O O Si O O O O Si O O O O O O Si O Si O O O O O Si O O O O Si O O Si O O Si O Si Si O O O Si Si Si Si O Si Si O Si O O O Si Si O O O O O O O O O O Hf O O O Hf Hf Hf O O O Hf O O O O Hf Hf Hf Hf O Hf Hf O O O O O Hf Hf O O O Hf Hf Hf O O O O O O O Hf O O O O O O O Hf O O Hf Hf Hf O O Hf O O O O Hf O O O O O O Hf O O Gd O Gd Tm O Gd Tm O Tm O O Gd O O Tm O O O", "tags": "10011101111111000001100011010111011110101011100001010001110100000111000122221112212121111111212211222121222122221112111221121212211122112211221211111111111111111111", "positions_angstrom": [[1.322, 6.355, 13.234], [4.524, 10.298, 5.875], [1.972, 4.996, 6.421], [3.199, 0.016, 9.701], [3.15, 2.762, 10.661], [9.732, 10.147, 13.444], [3.104, 3.962, 6.991], [5.509, 7.259, 13.156], [6.403, 7.783, 10.279], [1.232, 8.749, 10.127], [7.732, 8.458, 10.985], [1.804, 10.247, 10.456], [2.231, 0.369, 11.906], [9.637, 0.774, 12.276], [4.598, 0.019, 7.513], [3.506, 0.895, 5.212], [0.924, 6.164, 6.886], [7.426, 4.479, 6.268], [9.435, 8.549, 8.585], [3.176, 4.985, 14.363], [9.696, 4.26, 12.579], [1.912, 10.171, 6.817], [0.801, 6.593, 8.455], [9.848, 1.529, 6.219], [8.447, 7.908, 16.015], [8.963, 7.727, 11.77], [3.828, 8.836, 5.651], [7.321, 3.048, 14.053], [4.62, 3.964, 6.324], [9.948, 8.73, 12.644], [3.187, 5.264, 11.442], [0.131, 7.737, 9.404], [3.237, 8.404, 8.169], [3.547, 2.126, 13.315], [6.757, 1.739, 18.583], [6.315, 0.728, 15.479], [2.603, 1.983, 12.041], [7.57, 10.186, 7.468], [8.542, 6.729, 12.938], [2.565, 8.672, 6.695], [9.604, 2.705, 10.57], [9.697, 3.078, 6.626], [6.847, 2.256, 15.428], [6.921, 6.608, 9.268], [2.809, 5.848, 12.955], [2.15, 1.126, 6.095], [9.974, 0.565, 7.532], [9.91, 5.659, 6.502], [6.497, 2.114, 6.855], [2.74, 4.271, 10.125], [7.138, 0.727, 6.285], [9.704, 1.116, 10.678], [8.919, 4.444, 6.974], [8.658, 4.427, 8.592], [4.135, 9.626, 8.798], [7.251, 4.968, 9.322], [5.402, 8.897, 9.597], [0.143, 3.638, 11.412], [6.092, 4.233, 8.47], [0.627, 0.736, 9.998], [2.488, 2.455, 6.991], [8.942, 10.105, 8.35], [6.124, 3.7, 6.927], [1.508, 7.546, 6.212], [8.492, 1.073, 5.44], [7.171, 4.504, 10.828], [8.624, 0.314, 9.791], [9.882, 7.008, 10.639], [3.309, 4.565, 8.456], [6.03, 0.002, 5.339], [0.724, 1.404, 5.362], [7.16, 6.899, 18.082], [3.568, 2.701, 21.97], [5.318, 3.818, 22.252], [0.071, 5.228, 21.77], [5.311, 5.188, 23.72], [1.694, 9.247, 20.081], [5.338, 3.07, 18.231], [7.088, 5.545, 19.675], [7.071, 1.234, 23.361], [7.068, 10.478, 21.779], [8.911, 1.278, 19.844], [1.817, 10.438, 23.733], [0.877, 0.738, 16.227], [7.065, 7.952, 21.962], [0.433, 10.209, 14.53], [0.114, 1.523, 17.91], [10.463, 6.831, 17.988], [1.742, 7.953, 18.138], [3.398, 0.043, 19.69], [0.031, 5.471, 19.623], [1.879, 2.775, 18.517], [3.556, 5.228, 21.77], [6.93, 9.325, 15.374], [8.822, 3.816, 22.254], [8.815, 5.191, 23.721], [0.23, 4.022, 18.23], [2.583, 1.5, 16.815], [8.823, 10.439, 23.731], [5.318, 10.439, 23.734], [5.316, 9.069, 22.261], [3.548, 5.47, 19.574], [3.565, 10.477, 21.777], [1.82, 6.57, 19.714], [0.07, 2.701, 21.972], [3.562, 6.48, 23.355], [1.818, 3.819, 22.258], [0.06, 0.135, 19.601], [0.07, 10.479, 21.773], [0.064, 7.953, 21.965], [5.322, 2.381, 23.781], [1.81, 7.632, 23.785], [5.521, 3.08, 16.078], [7.034, 4.389, 17.963], [1.711, 1.298, 19.88], [3.569, 1.232, 23.361], [8.765, 4.145, 20.105], [5.256, 6.593, 19.844], [6.071, 8.656, 13.692], [1.821, 2.381, 23.788], [5.316, 7.629, 23.783], [8.835, 6.653, 19.855], [8.861, 9.265, 19.989], [7.063, 6.482, 23.35], [9.159, 5.284, 15.264], [7.061, 5.227, 21.766], [7.224, 0.124, 19.618], [8.816, 9.069, 22.257], [0.07, 1.23, 23.361], [0.826, 2.454, 15.261], [5.318, 4.074, 20.026], [8.848, 8.048, 18.245], [7.072, 2.702, 21.967], [8.812, 7.631, 23.782], [1.69, 7.679, 16.041], [1.96, 4.047, 20.137], [1.814, 9.069, 22.258], [3.564, 7.952, 21.971], [8.391, 10.129, 14.296], [3.456, 4.072, 17.901], [1.815, 5.189, 23.732], [8.819, 2.382, 23.788], [7.231, 9.524, 17.885], [0.064, 6.483, 23.355], [1.092, 4.38, 10.284], [5.688, 7.05, 11.555], [7.23, 5.962, 16.078], [6.12, 5.98, 14.006], [3.299, 2.942, 15.195], [9.559, 3.351, 14.598], [5.492, 7.795, 16.099], [5.273, 8.158, 18.287], [3.546, 6.834, 15.641], [3.852, 7.143, 13.344], [7.559, 4.816, 12.747], [1.187, 2.765, 12.332], [4.041, 1.755, 18.998], [10.321, 7.098, 14.64], [3.335, 9.351, 18.083], [5.334, 9.672, 20.036], [8.791, 2.835, 18.347], [0.159, 9.458, 17.85], [3.508, 6.724, 17.816], [8.291, 2.43, 16.226]]}, "structure_after_r2SCAN": {"cell_angstrom": [10.5, 10.5, 29.0], "elements": "O Si O O O Si Si Si Si O O Si O O O O Si O O O O O O Si O Si O O O O O Si O O O O Si O O Si O O Si O Si Si O O O Si Si Si Si O Si Si O Si O O O Si Si O O O O O O O O O O Hf O O O Hf Hf Hf O O O Hf O O O O Hf Hf Hf Hf O Hf Hf O O O O O Hf Hf O O O Hf Hf Hf O O O O O O O Hf O O O O O O O Hf O O Hf Hf Hf O O Hf O O O O Hf O O O O O O Hf O O Gd O Gd Tm O Gd Tm O Tm O O Gd O O Tm O O O", "tags": "10011101111111000001100011010111011110101011100001010001110100000111000122221112212121111111212211222121222122221112111221121212211122112211221211111111111111111111", "positions_angstrom": [[1.275, 6.416, 12.998], [4.524, 10.298, 5.875], [1.972, 4.996, 6.421], [3.192, -0.009, 9.714], [3.1, 2.748, 10.545], [9.729, 10.183, 13.324], [3.104, 3.962, 6.991], [5.459, 7.294, 12.961], [6.415, 7.784, 10.152], [1.223, 8.722, 10.125], [7.707, 8.482, 10.874], [1.779, 10.224, 10.439], [2.168, 0.385, 11.88], [9.599, 0.889, 12.238], [4.598, 0.019, 7.513], [3.506, 0.895, 5.212], [0.924, 6.164, 6.886], [7.426, 4.479, 6.268], [9.435, 8.549, 8.585], [3.112, 5.073, 14.17], [9.661, 4.306, 12.421], [1.912, 10.171, 6.817], [0.801, 6.593, 8.455], [9.848, 1.529, 6.219], [8.385, 7.883, 15.796], [8.917, 7.758, 11.674], [3.828, 8.836, 5.651], [7.242, 3.001, 13.787], [4.62, 3.964, 6.324], [9.902, 8.804, 12.473], [3.204, 5.279, 11.3], [0.123, 7.724, 9.396], [3.237, 8.404, 8.169], [3.562, 2.166, 13.159], [6.662, 1.776, 18.296], [6.189, 0.709, 15.184], [2.569, 1.996, 11.931], [7.57, 10.186, 7.468], [8.478, 6.799, 12.868], [2.565, 8.672, 6.695], [9.618, 2.725, 10.43], [9.697, 3.078, 6.626], [6.75, 2.226, 15.149], [6.958, 6.631, 9.134], [2.765, 5.915, 12.754], [2.15, 1.126, 6.095], [9.974, 0.565, 7.532], [9.91, 5.659, 6.502], [6.497, 2.114, 6.855], [2.73, 4.274, 10.039], [7.138, 0.727, 6.285], [9.689, 1.147, 10.617], [8.919, 4.444, 6.974], [8.658, 4.427, 8.592], [4.135, 9.626, 8.798], [7.257, 5.0, 9.265], [5.417, 8.913, 9.535], [0.123, 3.684, 11.276], [6.092, 4.233, 8.47], [0.601, 0.7, 9.957], [2.488, 2.455, 6.991], [8.942, 10.105, 8.35], [6.124, 3.7, 6.927], [1.508, 7.546, 6.212], [8.492, 1.073, 5.44], [7.171, 4.537, 10.759], [8.598, 0.318, 9.779], [9.84, 6.975, 10.595], [3.309, 4.565, 8.456], [6.03, 0.002, 5.339], [0.724, 1.404, 5.362], [7.075, 6.945, 17.829], [3.483, 2.747, 21.618], [5.233, 3.864, 21.899], [-0.014, 5.274, 21.417], [5.226, 5.234, 23.368], [1.608, 9.292, 19.757], [5.256, 3.095, 17.94], [7.007, 5.579, 19.365], [6.986, 1.28, 23.008], [6.984, 10.524, 21.427], [8.821, 1.307, 19.527], [1.732, 10.484, 23.38], [0.876, 0.669, 16.061], [6.98, 7.998, 21.61], [0.482, 10.236, 14.334], [0.049, 1.568, 17.647], [10.388, 6.882, 17.675], [1.666, 7.996, 17.873], [3.308, 0.114, 19.359], [-0.054, 5.518, 19.294], [1.792, 2.813, 18.223], [3.471, 5.274, 21.417], [6.876, 9.347, 15.16], [8.737, 3.862, 21.902], [8.73, 5.237, 23.369], [0.16, 4.073, 17.916], [2.552, 1.463, 16.643], [8.738, 10.485, 23.379], [5.234, 10.485, 23.382], [5.231, 9.115, 21.909], [3.46, 5.501, 19.255], [3.48, 10.523, 21.425], [1.73, 6.598, 19.412], [-0.014, 2.747, 21.62], [3.477, 6.526, 23.003], [1.734, 3.865, 21.906], [-0.024, 0.184, 19.297], [-0.015, 10.525, 21.421], [-0.021, 7.999, 21.612], [5.237, 2.427, 23.428], [1.726, 7.678, 23.432], [5.46, 3.08, 15.823], [6.948, 4.419, 17.668], [1.628, 1.338, 19.582], [3.484, 1.278, 23.008], [8.685, 4.191, 19.779], [5.162, 6.606, 19.553], [6.091, 8.678, 13.451], [1.736, 2.427, 23.436], [5.231, 7.675, 23.43], [8.764, 6.689, 19.536], [8.779, 9.306, 19.665], [6.978, 6.528, 22.998], [9.055, 5.174, 15.012], [6.976, 5.273, 21.413], [7.151, 0.166, 19.292], [8.731, 9.115, 21.905], [-0.015, 1.276, 23.009], [0.804, 2.427, 15.12], [5.236, 4.116, 19.706], [8.764, 8.076, 17.935], [6.987, 2.748, 21.615], [8.727, 7.677, 23.429], [1.623, 7.759, 15.805], [1.883, 4.086, 19.811], [1.729, 9.115, 21.906], [3.479, 7.998, 21.618], [8.426, 10.163, 14.234], [3.374, 4.1, 17.572], [1.73, 5.235, 23.379], [8.734, 2.428, 23.435], [7.181, 9.573, 17.557], [-0.021, 6.529, 23.002], [1.086, 4.412, 10.172], [5.694, 7.001, 11.388], [7.137, 5.934, 15.836], [5.99, 6.0, 13.837], [3.189, 3.004, 15.017], [9.532, 3.216, 14.341], [5.424, 7.864, 15.832], [5.189, 8.207, 18.017], [3.476, 6.933, 15.381], [3.796, 7.232, 13.104], [7.518, 4.855, 12.664], [1.159, 2.812, 12.227], [3.962, 1.833, 18.753], [10.262, 7.04, 14.494], [3.225, 9.4, 17.774], [5.25, 9.754, 19.715], [8.716, 2.855, 18.031], [0.107, 9.52, 17.539], [3.416, 6.76, 17.549], [8.194, 2.363, 15.953]]}, "notes_on_the_results": {"known_limit": "Where our DFT code holds a lanthanide's 4f shell in the core, it uses pslibrary's PAW files with an added f projector. That projector was set by agreement with VASP, so a repeat in VASP isn't wholly independent. "}, "run_times": ["melt and quench of 2 cells with the learned potential PET-MAD, 64 runs (164 atoms): 3,252 to 5,712 s each on 4 vCPUs (AMD EPYC, Intel Xeon).", "r²SCAN relaxation in VASP, 128 runs (164 atoms): 1,380 to 11,804 s each on 16 vCPUs (AMD EPYC, Intel Xeon).", "HSE06 single point in VASP, 4 runs (164 atoms): 1,364 to 2,276 s each on 16 vCPUs (AMD EPYC)."]}